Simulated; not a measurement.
{"formula": "RhPt12Sn3", "space_group": "P4/mmm", "property": "magnetic ground state among collinear orders", "method": {"name": "r²SCAN", "program": "dft", "known_error": "On metals with no moment on V to Ni or in an f shell in our tests, it told rightly whether a magnet has a net moment or is an antiferromagnet in 4 of 7, gave moments to 7 of 18 that have no magnetic order, and made weak magnets' moments several times too large. Its competing phases and elements may have used any of our builds. Put on one zero, their energies agreed within 0.13 meV per atom in nine of ten, but about one magnetic run in fifty ended in another state."}, "notes": ["The moments are spins alone, and a site's is that within a sphere whose radius is about 0.4 of its atom's shortest bond.", "A label such as Pt1 counts that element's sites, in the structure's order.", "The values with spin–orbit coupling rest on a further run, with no atom moved and the spins started along c. All the others leave it out.", "The magnetic orders were compared without spin–orbit coupling, which is strong on Rh, and can change which is lowest.", "r²SCAN can give a metal moments that are too large, or that the real one lacks, and can choose the wrong order."], "caution": "Some of these results are doubtful; see the notes after them.", "structure": {"cell": {"a": 3.994, "c": 16.059}, "sites": [["Rh", "1a", 0, 0, 0], ["Pt", "1c", 0.5, 0.5, 0], ["Pt", "1d", 0.5, 0.5, 0.5], ["Pt", "2h", 0.5, 0.5, 0.248], ["Pt", "4i", 0, 0.5, 0.1203], ["Pt", "4i", 0, 0.5, 0.3735], ["Sn", "1b", 0, 0, 0.5], ["Sn", "2g", 0, 0, 0.2446]], "relaxed_in": "r²SCAN", "starting_structure": "a calculated one from the Alexandria database"}, "values": {"magnetic_order": "ferromagnetic", "kind_of_order_is_decided_in_this_method": true, "net_moment_μB_per_formula_unit": 3.36, "magnetisation_T": 0.15, "site_moments_μB": {"Rh": 1.35, "Pt1": 0.33, "Pt2": 0.03, "Pt3": 0.12, "Pt4": 0.31, "Pt5": 0.04}, "spin_polarisation_at_fermi_level_percent": -19, "with_spin_orbit": {"sizes_of_spin_moments_μB": {"Rh": 1.11, "Pt": {"from": 0.01, "to": 0.23}}, "net_spin_moment_μB_per_formula_unit": 2.5}, "without_it_on_the_same_k_points": {"sizes_of_spin_moments_μB": {"Rh": 1.23, "Pt": {"from": 0.03, "to": 0.29}}, "net_spin_moment_μB_per_formula_unit": 3.09}, "list_of_orders": [{"order": "parallel spins", "energy_meV_per_magnetic_atom": 0}, {"order": "spins opposed in half of the Rh–Rh pairs at 3.99 Å, all at 5.65 Å and all at 16.06 Å", "energy_meV_per_magnetic_atom": 3.6}, {"order": "spins opposed in none of the Rh–Rh pairs at 3.99 Å, none at 5.65 Å and all at 16.06 Å", "energy_meV_per_magnetic_atom": 3.7}, {"order": "spins opposed in half of the Rh–Rh pairs at 3.99 Å, half at 5.65 Å and none at 16.06 Å", "energy_meV_per_magnetic_atom": 4.4}, {"order": "spins opposed in all of the Rh–Rh pairs at 3.99 Å, none at 5.65 Å and all at 16.06 Å", "energy_meV_per_magnetic_atom": 33}]}, "ground_state": {"method": "r²SCAN", "program": "dft", "energy_above_hull_meV_per_atom": 35}, "notes_on_the_results": {"notes": ["By their coarse meshes of k-points, the list's energies can be several meV off.", "The polarisation is averaged over about 0.1 eV, and is negative since it favours the minority spin.", "This is the lowest state found from eight collinear starts. The list's distances and energies, per Rh, are from rougher runs with fewer k-points, on the structure relaxed from parallel spins. With the two compared states relaxed and with the full k-points, the best other state lies 10.3 meV per Rh higher. The list leaves out further states, from +4.4 up.", "By our own fit to the orders' energies, the couplings compete. So a non-collinear order, which this search leaves out, may be lower."]}}